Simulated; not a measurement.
{"formula": "Sr(OH)2", "space_group": "Pnma", "property": "point defect", "of": {"defect": "Sr vacancy"}, "method": {"name": "HSE06 supercell at one k-point, with the atoms held where r²SCAN left them after a search in PBEsol, and corrected for its size", "program": "VASP 6.6.1, with our DFT code for the band gap and the permittivities, and pydefect 0.10.1 for the correction", "known_error": "This sort of defect wasn't checked systematically, but donors' levels deeper than 0.1 eV were 0.3 eV from measured ones on average, and anion vacancies' 0.5 eV; it binds localised holes less deeply than our study in r²SCAN, by up to 2 eV in the widest gaps."}, "notes": ["Charges from +4 to −2 were calculated, in a supercell of 80 atoms whose images lie 9.9 Å apart. There, at one mean-value k-point, away from Γ, VASP relaxed 50 defect structures with PBEsol, and then, with r²SCAN, the best at each charge that the defect held. A relaxation stops, often at its first step in the second functional, once it is predicted to gain under 4 meV more in the first or 8 meV in the second, and that gain is counted. One that runs out of steps may have up to 50 meV left. The size correction (after Kumagai and Oba) uses a static permittivity of 8.8 to 9.6 by axis.", "Each charge's spin was chosen at a k-point that splits degenerate levels, and in PBEsol unless another came close there, so a higher one may be the true one. Only the nearest neighbours are listed, so longer bonds may be left out.", "The remaining notes are on the crystal's structure and ground state.", "The gap in r²SCAN is typically 20 to 30% too narrow, by our tests."], "caution": "Some of these results are doubtful; see the notes after them.", "structure": {"cell": {"a": 9.833, "b": 3.915, "c": 6.041}, "sites": [["Sr", "4c", 0.1602, 0.25, 0.102], ["O", "4c", 0.3737, 0.25, 0.8706], ["O", "4c", 0.3939, 0.25, 0.3473], ["H", "4c", 0.4093, 0.25, 0.1885], ["H", "4c", 0.4717, 0.25, 0.8718]], "relaxed_in": "r²SCAN", "starting_structure": "a calculated one from the Materials Project"}, "values": {"host_band_gap_eV": 5.92, "transition_levels": [{"charges": "+3/+2", "above_valence_band_eV": 0.63, "below_conduction_band_eV": 5.29}, {"charges": "+2/+1", "above_valence_band_eV": 0.7, "below_conduction_band_eV": 5.22}, {"charges": "+1/0", "above_valence_band_eV": 2.16, "below_conduction_band_eV": 3.76}, {"charges": "0/-2", "above_valence_band_eV": 2.26, "below_conduction_band_eV": 3.66}]}, "ground_state": {"method": "r²SCAN", "program": "our DFT code", "energy_above_hull_meV_per_atom": 0, "magnetic_order": "none"}, "notes_on_the_results": {"notes": ["VASP then ran HSE06 on seven of the defect's structures and on the perfect cell, with the atoms held. Those are the states that were stable in r²SCAN or might become so, and the hybrid hasn't tested any other charge. The valence-band top is the perfect cell's highest level, moved by r²SCAN's step from its k-point to the true top, and the gap of 5.9 eV is HSE06's by our DFT code.", "As the Fermi level rises through the gap, the defect's charge goes from +3 to +2, then +1, then 0, then −2. (+3/+2) lies 0.63 eV above the valence-band top and 5.29 eV below the conduction-band bottom. (+2/+1) lies 0.70 eV above the valence-band top and 5.22 eV below the conduction-band bottom. (+1/0) lies 2.16 eV above the valence-band top and 3.76 eV below the conduction-band bottom. (0/−2) lies 2.26 eV above the valence-band top and 3.66 eV below the conduction-band bottom. It takes more than one electron at once (negative U), and there the charge −1 lies 0.80 eV higher.", "Counting from the valence-band top, the study from r²SCAN's energies, in the same gap, has (+3/+2) at 0.34 eV; (+2/+1) at 0.90 eV; (+1/−1) unsettled at 1.89 eV; (−1/−2) at 2.54 eV. That study's energy at a charge of −1 isn't plain r²SCAN's, whose self-interaction tends to spread a carrier. The trapped hole's energy is taken from its orbital, as calculated in the same structure without that carrier.", "At a charge of −2, its 4 nearest H (at first 2.50 to 2.86 Å away) move by 0.1 to 0.4 Å inwards, and its 7 nearest O (at first 2.52 to 2.73 Å away) move by 0.1 to 0.5 Å outwards. At a charge of 0, one H atom nearby moves 3.1 Å, into the empty site, and then has 2 O at 1.17 to 1.26 Å, and two O have formed a bond of 1.50 Å. At a charge of +1, with one unpaired electron and 98% of the atoms' spin on two O, one H atom nearby moves 2.0 Å towards the site, and then has 1 O at 0.98 Å, while one other H atom moves 1.2 Å towards the site, and two O have formed a bond of 1.35 Å. At a charge of +2, with two unpaired electrons and 88% of the atoms' spin on two O, one H atom nearby moves 2.2 Å, and then has 1 O at 0.97 Å, while one other H atom moves 1.4 Å, and two O have formed a bond of 1.26 Å. At a charge of +3, with one unpaired electron and 98% of the atoms' spin on three O, one H atom nearby moves 2.0 Å towards the site, and then has 1 O at 0.98 Å, while 3 other H atoms move 1.1 to 1.5 Å, and 3 atoms have between them formed 2 O–O bonds of 1.34 to 1.38 Å.", "At a charge of +2, HSE06 leaves a force of 2.2 eV/Å, net of any in the perfect cell, on an atom, so that state might gain up to some tenths of an eV by relaxing. With self-interaction taken out, the study in r²SCAN traps a hole 2.54 eV from the valence-band top, at a charge of −1. Methods can differ by half an eV or more on such a carrier, even on one structure.", "At a charge of +4, +2 and 0 at least one starting structure didn't settle, or rearranged the whole cell, and is left out. At a charge of 0 or above, the vacancy's holes can bond the anions around it in many ways. So further starting structures brought those anions together, or moved one towards the empty site. The most promising new structures, if any, were also relaxed in r²SCAN, and count where it finds them clearly lower. A still lower one isn't ruled out.", "The charge +2 is stable by only 0.03 eV, which is within this method's error, so it may not be stable at all. In the study in r²SCAN, the last hole at a charge of +3 and +2 is bound hardly more deeply, if at all, than one that traps itself in the perfect crystal, which gains 1.03 eV with its self-interaction avoided. So it may belong or pass to the host, and those charges may not be stable. HSE06 often makes so wide a gap too narrow, by a few tenths of an eV or, in the widest, by over 2 eV, so levels may lie further from one edge or both than is given, and one just inside the true gap may be missed.", "The remaining notes are on the crystal's structure and ground state.", "An estimate puts this formula's other structure higher. It rests on a stored DFT result in ABINIT's r²SCAN, shifted by a fit to the scale of our DFT code's r²SCAN. Only the shift depends on a structure that a learned potential relaxed."]}, "run_times": {"this_property": ["Our DFT code, r²SCAN single point (20 atoms, 40 k-points): 6 s on 4 vCPUs (Intel Xeon).", "Our DFT code, HSE06 single point with band energies (20 atoms, 30 k-points, bands at 2 k-points): 36 s on 16 vCPUs (AMD EPYC).", "Our DFT code, r²SCAN single point with band energies (20 atoms, 96 k-points, bands at 4 k-points): 15 s on 4 vCPUs (Intel Xeon).", "Our DFT code, r²SCAN DFPT Γ-point phonons, permittivity and Born charges with their ground state (20 atoms, 40 k-points, further k-points of its own for the field's response): 32 s on 16 vCPUs (AMD EPYC).", "pydefect, finite-size charge corrections, 65 runs: 2 to 6 s each on 4 vCPUs, summing to 2.8 min.", "Its runs, timed or not, include those on the perfect crystal, and the semilocal search for the defect's structures."]}}